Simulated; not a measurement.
{"formula": "CsAcNb2O7", "space_group": "P4/mmm", "property": "refractive index and optical absorption", "method": {"name": "r²SCAN by independent particles, moved to HSE06's gap, without excitons, local fields, phonons or spin–orbit coupling", "program": "dft", "known_error": "In our tests on 54 crystals with direct gaps over 1.2 eV, it missed the refractive index measured below the gap by 3% on average, while Abbe numbers were about a quarter too high, and absorption near the edge was often only half the measured."}, "notes": ["The onsets share the error of HSE06's gap. In our tests on 25 oxides of early transition metals to which it gave 2 to 4 eV, HSE06 missed the measured gap, mostly an edge of absorption, by 0.4 eV on average, and was usually too wide.", "The remaining notes are on the crystal's structure and ground state.", "The gap in r²SCAN is typically 20 to 30% too narrow, by our tests."], "caution": "Some of these results are doubtful; see the notes after them.", "values": {"refractive_index_at_long_wavelengths": 2.02, "electronic_permittivity": 4.09, "refractive_index_at_589_nm": 2.07, "refractive_index_at_589_nm_by_polarisation": {"across c": 2.06, "along c": 2.09}, "birefringence_at_long_wavelengths": 0.044, "birefringence_at_589_nm": 0.038, "abbe_number": 31, "onset_of_direct_absorption_at_1_per_μm_eV": 4.34, "onset_above_band_gap_eV": 1.22, "onset_of_direct_absorption_at_10_per_μm_eV": 5.09, "direct_absorption_at_589_nm_per_μm": 0, "efficiency_of_an_ideal_solar_cell_0.5_μm_thick_by_direct_absorption_percent": 0.4}, "structure": {"cell": {"a": 3.925, "c": 11.438}, "sites": [["Cs", "1a", 0, 0, 0], ["Ac", "1b", 0, 0, 0.5], ["Nb", "2h", 0.5, 0.5, 0.2959], ["O", "1d", 0.5, 0.5, 0.5], ["O", "2h", 0.5, 0.5, 0.1414], ["O", "4i", 0, 0.5, 0.3312]], "relaxed_in": "r²SCAN", "starting_structure": "a calculated one, made by putting other elements into a structure from the Materials Project or the Crystallography Open Database and relaxing it with the learned potential PET-OMat"}, "ground_state": {"method": "r²SCAN", "program": "dft", "energy_above_hull_meV_per_atom": 0, "magnetic_order": "none"}, "notes_on_the_results": {"notes": ["Every transition is moved up by 1.02 eV, which makes the least direct gap 3.34 eV, as in HSE06. The band gap in HSE06 is 3.12 eV, and without phonons nothing is absorbed between the two.", "The transition across r²SCAN's least direct gap, at Γ, is weak: its Kane energy 2|p|²/m is 0.06 eV, as a mean over polarisations (0.09 across c and 0.00 along c). Several states lie at each end, and the Kane energy is summed over those at one end. The first transition at that point whose mean Kane energy is 1 eV or more lies 1.07 eV higher.", "Direct absorption that is under 1 per μm, but can still matter in a thick piece, begins at the least direct gap of 3.34 eV.", "Some polarisation reaches 1 per μm at 4.33 eV, and at 5.53 eV all of them do, a spread of 1.20 eV. By axis, it is first reached at 4.33 eV across c and 5.53 eV along c.", "Up to 10 eV, the mean ε₂, smoothed by 0.1 eV, has peaks of 3.4 at 6.1 eV and 6.3 at 7.1 eV.", "Sunlight (AM1.5G) offers 1.3 mA/cm² above the band gap of 3.12 eV, of which a film 500 nm thick on a mirror, with no reflection at its front, absorbs 0.2 by direct transitions. With only the radiative loss of a perfect absorber with that gap, a film's efficiency would be 0.4%.", "Spin–orbit coupling, which is left out, narrows the least direct gap by 0.15 eV, and may move the onsets by as much."]}, "run_times": {"this_property": ["HSE06 single point with band energies (11 atoms, 50 k-points, bands at 4 k-points): 14 s on 16 vCPUs (Intel Xeon 6975P-C).", "r²SCAN single point with independent-particle optics, 2 runs (11 atoms, 100 k-points): 16 s (1 k-point for the optics, 39 empty bands) and 3.1 min (59 empty bands, k·p interpolation between the k-points) on 4 vCPUs (Intel Xeon).", "Together these used 17 vCPU-minutes."]}}